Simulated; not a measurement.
{"formula": "LiBr", "space_group": "Fm-3m", "property": "the optical frequencies, with the atoms that move in each", "method": {"name": "lattice dynamics at Γ, starting from the crystal as relaxed in HSE06+D3", "program": "our DFT code", "run_in": "HSE06+D3", "as_run": ["Our DFT code calculated the vibrations at Γ by perturbation theory in HSE06+D3, for the relaxed crystal."], "in_general": "The harmonic frequencies at the zone centre of the primitive cell are calculated in the ground state's own method and magnetic order, for a metal or an insulator. They leave out the longitudinal shift, anharmonicity and the rest of the zone, so they can't show that a crystal is stable. Against 15 or more crystals' measurements, r²SCAN's and HSE06's highest frequency was typically 2 or 3% off, more if soft. Our DFT code gives the force constants, or VASP the forces on displaced atoms, from which our own scripts take them. The scripts impose the crystal's symmetry and the acoustic sum rule, and find the modes."}, "notes": ["Our DFT code calculated the vibrations at Γ by perturbation theory in HSE06+D3, for the relaxed crystal."], "values": {"lowest_optical_vibration_at_Γ_in_cm⁻¹": 194, "highest_vibration_at_Γ_without_the_longitudinal_shift_in_cm⁻¹": 194}, "structure": {"cell": {"a": 5.339}, "sites": [["Li", "4a", 0, 0, 0], ["Br", "4b", 0.5, 0.5, 0.5]], "relaxed_in": "HSE06+D3", "starting_structure": "a measured one from the Crystallography Open Database"}, "notes_on_the_results": {"notes": ["Optical vibrations at Γ in cm⁻¹: 194 (×3). Its kinetic energy is 92% Li. In a polar crystal these are the transverse frequencies.", "Each element's frequency in cm⁻¹, if one of its atoms moved in every primitive cell, all in step, with the other atoms held, as a root mean square over sites and directions: Li 186 and Br 55. That leaves out the forces between an atom and its own copies, the nearest 3.8 Å away, so an atom that moved alone could be far faster. The root mean square of all the frequencies at Γ, with the three acoustic ones as zero, is 137 cm⁻¹."]}, "run_times": {"this_calculation": ["Our DFT code, HSE06+D3 DFPT Γ-point phonons with their ground state (2 atoms, 6×6×6 k-mesh): 8 s on 16 vCPUs (Intel Xeon)."]}}